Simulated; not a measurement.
{"formula": "MgCdS2", "space_group": "Pmn2_1", "property": "refractive index and optical absorption", "method": {"name": "r²SCAN by independent particles, moved to HSE06's gap, without excitons, local fields, phonons or spin–orbit coupling", "program": "dft", "known_error": "In our tests on 54 crystals with direct gaps over 1.2 eV, it missed the refractive index measured below the gap by 3% on average, while Abbe numbers were about a quarter too high, and absorption near the edge was often only half the measured."}, "notes": ["The onsets share the error of HSE06's gap. In our tests on 150 semiconductors to which it gave 1 to 4 eV, HSE06 missed the measured gap by 0.3 eV on average, and was up to about 1 eV too narrow in ionic ones.", "The remaining notes are on the crystal's structure and ground state.", "The gap in r²SCAN is typically 20 to 30% too narrow, by our tests."], "caution": "The crystal's structure or ground state is in some doubt; see the notes after the results.", "structure": {"cell": {"a": 3.721, "b": 7.253, "c": 6.53}, "sites": [["Mg", "2a", 0, 0.154, 0], ["Cd", "2a", 0, 0.618, 0.0509], ["S", "2a", 0, 0.6169, 0.6643], ["S", "2a", 0, 0.9059, 0.253]], "relaxed_in": "r²SCAN", "starting_structure": "a calculated one from the Alexandria database"}, "values": {"refractive_index_at_long_wavelengths": 2.26, "electronic_permittivity": 5.09, "refractive_index_at_589_nm": 2.37, "refractive_index_at_589_nm_by_polarisation": {"along a": 2.3, "along b": 2.4, "along c": 2.4}, "birefringence_at_long_wavelengths": 0.082, "birefringence_at_589_nm": 0.1, "abbe_number": 14, "onset_of_direct_absorption_at_1_per_μm_eV": 2.95, "onset_above_band_gap_eV": 0.19, "onset_of_direct_absorption_at_10_per_μm_eV": 3.91, "direct_absorption_at_589_nm_per_μm": 0, "efficiency_of_an_ideal_solar_cell_0.5_μm_thick_by_direct_absorption_percent": 5.0}, "ground_state": {"method": "r²SCAN", "program": "dft", "energy_above_hull_meV_per_atom": 89, "magnetic_order": "none"}, "notes_on_the_results": {"notes": ["Every transition is moved up by 0.51 eV, which makes the least direct gap 2.85 eV, as in HSE06. The band gap in HSE06 is 2.76 eV, and without phonons nothing is absorbed between the two.", "The transition across r²SCAN's least direct gap, at Γ, is allowed: its Kane energy 2|p|²/m is 1.15 eV, as a mean over polarisations (3.4 along a, 0.00 along b and 0.00 along c). Another strong transition lies only 0.09 eV higher, and isn't counted.", "The polarisations' onsets lie close together: their spread, from where one reaches 1 per μm to where all do, is 0.06 eV.", "Up to 10 eV, the mean ε₂, smoothed by 0.1 eV, has peaks of 7.8 at 6.4 eV and 7.5 at 7.3 eV.", "Sunlight (AM1.5G) offers 3.4 mA/cm² above the band gap of 2.76 eV, of which a film 500 nm thick on a mirror, with no reflection at its front, absorbs 2.2 by direct transitions. With only the radiative loss of a perfect absorber with that gap, a film's efficiency would be 5.0%.", "The remaining notes are on the crystal's structure and ground state.", "Another structure of this formula, one built by analogy in space group P-4m2, lies 71 meV per atom below the crystal."]}, "run_times": {"this_property": ["HSE06 single point with band energies (8 atoms, 54 k-points, bands at 4 k-points): 14 s on 16 vCPUs (AMD EPYC).", "r²SCAN single point with independent-particle optics (8 atoms, 90 k-points, 45-point k-mesh for the optics, 76 bands, k·p interpolation between the k-points): 32 s on 4 vCPUs (Intel Xeon).", "r²SCAN single point with independent-particle optics (8 atoms, 90 k-points, 1 k-point for the optics, 14 empty bands): 13 s on 4 vCPUs (Intel Xeon).", "Together these used 6.7 vCPU-minutes."]}}